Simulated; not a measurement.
{"formula": "CsNa2TiBr6", "space_group": "P1", "property": "effective masses", "method": {"name": "r²SCAN+U+rVV10 without spin–orbit coupling or phonons, as the bare bands' conductivity masses, averaged over each edge's carriers at 300 K", "program": "The DFT code and BoltzTraP2 26.3.1"}, "notes": ["A carrier's mass is the harmonic mean over directions.", "The distance to the next band is the least at one k-point, among the states within 0.1 eV of the edge.", "A density-of-states mass is that of one band with both spins which would hold as many carriers.", "The moments are held in their order, which a real crystal may have lost at 300 K. Another order, even of nearly the same energy, can halve or double a heavy mass.", "These masses can depend strongly on the U, and with the same U two codes differed by a quarter in one of our tests. Real carriers in such a crystal may hop as small polarons, which are left out.", "Coordinates of k are in the reciprocal axes of the conventional cell.", "The remaining notes are on the crystal's structure and ground state.", "In our tests on five chlorides and bromides, the gap in r²SCAN with a U was up to 1.5 eV too narrow.", "r²SCAN+U+rVV10 can choose the wrong magnetic order, or give one to a crystal that really has none.", "A U can give moments to a compound with one d electron that really has none, as it does the metal SrVO₃, and VO₂, whose ions really pair."], "caution": "Some of these results are doubtful; see the notes after them.", "structure": {"cell": {"a": 7.352, "b": 7.36, "c": 7.949, "alpha": 62.69, "beta": 62.6, "gamma": 60.2}, "sites": [["Cs", "1a", 0, 0, 0], ["Na", "1a", 0.2087, 0.2029, 0.3783], ["Na", "1a", 0.7323, 0.7409, 0.7884], ["Ti", "1a", 0.5485, 0.5489, 0.3525], ["Br", "1a", 0.1675, 0.7601, 0.5694], ["Br", "1a", 0.423, 0.5189, 0.1122], ["Br", "1a", 0.4851, 0.1711, 0.5754], ["Br", "1a", 0.5187, 0.9447, 0.1114], ["Br", "1a", 0.7602, 0.4911, 0.573], ["Br", "1a", 0.9451, 0.4239, 0.1125]], "relaxed_in": "r²SCAN+U+rVV10 (U = 1.4 eV on Ti)", "starting_structure": "a calculated one from the Alexandria database"}, "values": {"electron_mass_mₑ": 9.3, "electron_masses_by_direction_mₑ": {"at 9° from c": 4.3, "at 13° from the normal to the ac plane": 16, "at 12° from the normal to the bc plane": 34}, "electron_density_of_states_mass_mₑ": 5.2, "effective_density_of_conduction_states_at_300_K_per_cm3": 3e+20, "conduction_bottom_at": "zone-boundary point k = (0, 0.5, 0)", "distance_to_the_next_conduction_band_of_its_spin_eV": 0.06, "distance_to_the_conduction_bottom_of_the_other_spin_eV": 0.71, "hole_mass_mₑ": 8.3, "hole_masses_by_direction_mₑ": {"at 24° from the normal to the ac plane": 4.8, "at 20° from c": 8.7, "at 20° from the normal to the bc plane": 26}, "hole_density_of_states_mass_mₑ": 6.0, "effective_density_of_valence_states_at_300_K_per_cm3": 3.7e+20, "valence_top_at": "near k = (0.21, 0.49, −0.13)", "distance_to_the_next_valence_band_of_its_spin_eV": 0.85, "distance_to_the_valence_top_of_the_other_spin_eV": 0.94}, "ground_state": {"method": "r²SCAN+U+rVV10", "program": "dft", "energy_above_hull_meV_per_atom": 78, "magnetic_order": "ferromagnetic", "kind_of_order_is_decided_in_this_method": false}, "notes_on_the_results": {"notes": ["The remaining notes are on the crystal's structure and ground state.", "The magnetic order is undecided, since the lowest states are too close to rank with confidence. The spins lie 7.4 Å or more apart and hardly couple, so they would be paramagnetic at all but the lowest temperatures.", "The gap depends on the order: in r²SCAN+U+rVV10 and on the same k-points, another state, with opposed spins and no net moment, has a gap that is 0.10 eV wider."], "on_the_method": {"known_error": "We have no test on magnets or on bands as narrow as its electrons' and holes', whose masses depend strongly on the functional and the U, and whose real carriers often hop as small polarons."}}, "run_times": {"this_property": ["r²SCAN+U+rVV10 single point with band energies, 5 runs (10 atoms, 144 k-points, spin-polarised): from 19 s (bands at 1 k-point) to 2.0 min (bands at 320 k-points) on 16 vCPUs (Intel Xeon), summing to 5.7 min.", "BoltzTraP2, band interpolation and Boltzmann transport (10 atoms, 3 bands, 352 irreducible k-points): 3 s on 4 vCPUs (Intel Xeon).", "Together these used 92 vCPU-minutes."]}}